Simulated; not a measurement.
{"formula": "Na2Ga2GeSe6", "space_group": "Fdd2", "property": "surface energy and band edges", "of": {"face": "(0 1 0)", "terminations": ["Ge, with Se at 0.51 Å beneath it as cut", "Se, with Na at 0.57 Å beneath it as cut"]}, "method": {"name": "r²SCAN+rVV10 on a slab", "program": "dft"}, "notes": ["The cut breaks 8.0 Na–Se (2.93 to 3.72 Å) and 4.0 Ge–Se (2.35 to 2.36 Å) bonds per nm², for the two new faces together.", "The slab's two sides differ, so its energy and stress are their means, and any pair of numbers is in the order of the terminations.", "The slab is bare and stoichiometric. A learned potential (PET-OMat) chose its cut.", "The remaining notes are on the crystal's structure and ground state.", "The gap in r²SCAN+rVV10 is typically 20 to 30% too narrow, by our tests."], "caution": "Some of these results are doubtful; see the notes after them.", "values": {"mean_surface_energy_J_per_m2": null, "ionisation_energy_eV": null, "electron_affinity_eV": null}, "structure": {"cell": {"a": 13.199, "b": 23.62, "c": 7.531}, "sites": [["Na", "16b", 0.084, 0.2042, 0], ["Ga", "16b", 0.1112, 0.1164, 0.538], ["Ge", "8a", 0, 0, 0.2481], ["Se", "16b", 0.0459, 0.4223, 0.5705], ["Se", "16b", 0.0621, 0.3594, 0.0773], ["Se", "16b", 0.1078, 0.2716, 0.6759]], "relaxed_in": "r²SCAN+rVV10", "starting_structure": "a calculated one from the Materials Cloud three-dimensional crystals database, as copied in the data set Massive Atomic Diversity", "slab": {"atoms": 44, "thickness_A": 23.6, "surface_cell": {"a": 7.6, "b": 7.6, "gamma": 120.6}}}, "ground_state": {"method": "r²SCAN+rVV10", "program": "dft", "energy_above_hull_meV_per_atom": 0, "magnetic_order": "none"}, "notes_on_the_results": {"notes": ["As cut, the slab has an electric field inside, from a polar cut or from charge that passes between its sides, and it wasn't relaxed. Another termination of this face needn't have one. Such a field tilts a slab's levels, and makes its energy depend on its thickness. So its figures are unreliable, and none is given as a value."], "on_the_method": {"known_error": "None applies, since it gives no value."}}, "run_times": {"this_property": ["The learned potential PET-OMat, first guess at the structure, which DFT may not use (22 atoms): 8 s on 4 vCPUs (AMD EPYC).", "The learned potential PET-OMat, screening and relaxations of candidate slabs, 6 runs: from 69 s (at most 128 atoms, 1 face) to 7.4 min (at most 128 atoms, 13 faces) on 16 vCPUs, summing to 17 min.", "r²SCAN+rVV10 single point, 37 runs: from 20 s (22 atoms, 24 k-points) to 17 min (132 atoms, 20 k-points, cell with vacuum) on 16 vCPUs, summing to 2.4 h.", "r²SCAN+rVV10 single point, 4 runs (22 atoms): from 45 s (24 k-points) to 91 s (30 k-points) on 4 vCPUs (Intel Xeon), summing to 4.4 min.", "r²SCAN+rVV10 relaxation in a fixed cell, 8 runs (6 k-points, cell with vacuum): from 81 s (44 atoms, 8 steps) to 5.4 min (88 atoms, 8 steps) on 16 vCPUs (Intel Xeon), summing to 25 min.", "r²SCAN+rVV10 single point with band energies, 3 runs (6 k-points, bands at 17 k-points, cell with vacuum): from 2.9 min (66 atoms) to 7.9 min (88 atoms) on 16 vCPUs (Intel Xeon), summing to 16 min.", "r²SCAN+rVV10 single point with band energies, 2 runs (22 atoms, bands at 1 k-point): 35 s (12 k-points) and 38 s (15 k-points) on 4 vCPUs (Intel Xeon).", "HSE06 single point with band energies (22 atoms, 15 k-points, bands at 1 k-point): 60 s on 16 vCPUs (Intel Xeon).", "HSE06 single point (44 atoms, 2 k-points, cell with vacuum): 97 s on 16 vCPUs (Intel Xeon).", "Together these used 55 vCPU-hours.", "These runs were for 10 cuts of its faces together."]}}